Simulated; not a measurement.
{"formula": "C14H15NO", "space_group": "P-1", "property": "orbital make-up of the electronic states", "method": {"name": "r²SCAN+rVV10, with Löwdin's projections of the states", "program": "our DFT code", "known_error": "In our tests on 61 crystals, our DFT code and VASP agreed within 0.05 eV on a centre and 1 point on a share nine times in ten, but another choice of orbitals often changes a share by 10 to 60% of itself, and typically moves a centre by 0.1 eV, or by 0.3 for an early metal's d and 0.7 for a metal's p."}, "notes": ["Our DFT code projects the states on free atoms' orbitals, made orthogonal by Löwdin's method, and our own script averages over energy, so counts and shares are approximate.", "A shell's centre is the mean energy of the middle 80% of its filled states, over all its element's atoms, and its marks are the means around their 10% and 90% points. Its count includes its share of the bonds, so a formally empty shell has one too.", "What a shell has below the lowest energy that is counted, as in the 2s bands of N, O and F, is left out, so its count can be short.", "Energies are from the valence-band top, and states are counted down to −12 eV. A shell may have gaps between its marks, so its centre is a mean and needn't be a level. Weight in a distant band can pull a mark far out, and the centre too.", "The shares of the highest filled and the lowest empty state are means over any states that are degenerate with them. Those within 0.3 eV can differ, since a flatter band nearby can outweigh that state.", "The rest of the states lies in shells that aren't named, such as most elements' outer s, or in no orbital, as between the atoms.", "The remaining notes are on the crystal's structure and ground state.", "In a crystal of molecules, the gap in r²SCAN+rVV10 was typically 35 to 45% narrower than by G₀W₀ in our tests."], "structure": {"cell": {"a": 5.703, "b": 7.559, "c": 12.351, "alpha": 89.52, "beta": 86.86, "gamma": 88.01}, "sites": [["C", "2i", 0.0515, 0.2834, 0.091], ["C", "2i", 0.0742, 0.2747, 0.2031], ["C", "2i", 0.0875, 0.8161, 0.7315], ["C", "2i", 0.1317, 0.8024, 0.956], ["C", "2i", 0.1552, 0.8002, 0.0765], ["C", "2i", 0.2716, 0.9005, 0.7764], ["C", "2i", 0.2711, 0.7674, 0.2979], ["C", "2i", 0.2905, 0.8932, 0.8881], ["C", "2i", 0.2971, 0.3835, 0.6535], ["C", "2i", 0.3465, 0.282, 0.4592], ["C", "2i", 0.3484, 0.7738, 0.4027], ["C", "2i", 0.3724, 0.3938, 0.758], ["C", "2i", 0.4127, 0.6853, 0.2159], ["C", "2i", 0.4331, 0.2977, 0.5711], ["H", "2i", -0.0087, 0.7605, 0.1177], ["H", "2i", 0.0685, 0.8214, 0.6447], ["H", "2i", 0.102, 0.8276, 0.2809], ["H", "2i", 0.1283, 0.4444, 0.6356], ["H", "2i", 0.2199, 0.3391, 0.2375], ["H", "2i", 0.1887, 0.9341, 0.1043], ["H", "2i", 0.1981, 0.3742, 0.4476], ["H", "2i", 0.2656, 0.4769, 0.0655], ["H", "2i", 0.2354, 0.838, 0.4655], ["H", "2i", 0.2895, 0.1479, 0.4444], ["H", "2i", 0.2647, 0.4629, 0.8204], ["H", "2i", 0.397, 0.9728, 0.7257], ["H", "2i", 0.4321, 0.9608, 0.9238], ["H", "2i", 0.4905, 0.6868, 0.0557], ["H", "2i", 0.4834, 0.3104, 0.3969], ["O", "2i", 0.2074, 0.3716, 0.0258], ["N", "2i", 0.3455, 0.6762, 0.1075]], "relaxed_in": "r²SCAN+rVV10", "starting_structure": "a measured one from the Crystallography Open Database"}, "values": {"filled_shells": {"C 2p": {"electrons_per_atom": 2.8, "centre_eV": -4.86, "lower_mark_eV": -9.2, "upper_mark_eV": -1.1}, "H 1s": {"electrons_per_atom": 0.6, "centre_eV": -5.77, "lower_mark_eV": -9.8, "upper_mark_eV": -3.1}, "O 2p": {"electrons_per_atom": 4.7, "centre_eV": -4.91, "lower_mark_eV": -9.5, "upper_mark_eV": -1.3}, "N 2p": {"electrons_per_atom": 3.6, "centre_eV": -5.3, "lower_mark_eV": -9.1, "upper_mark_eV": -0.6}}, "shares_within_0.3_eV_of_the_valence_band_top_percent": {"C 2p": 64, "N 2p": 22, "H 1s": 7, "O 2p": 6, "the rest": 2}, "shares_within_0.3_eV_of_the_conduction_band_bottom_percent": {"C 2p": 87, "H 1s": 3, "N 2p": 1, "the rest": 9}, "shares_of_the_highest_filled_state_percent": {"C 2p": 60, "N 2p": 25, "O 2p": 8, "H 1s": 6, "the rest": 2}, "shares_of_the_lowest_empty_state_percent": {"C 2p": 86, "H 1s": 3, "N 2p": 1, "the rest": 9}}, "ground_state": {"method": "r²SCAN+rVV10", "program": "our DFT code", "energy_above_hull_meV_per_atom": 143, "magnetic_order": "none"}, "notes_on_the_results": {"notes": ["The remaining notes are on the crystal's structure and ground state.", "Its volume ends 8% smaller than in the measured structure from which it began. The calculation leaves out thermal and zero-point expansion."]}, "run_times": {"this_property": ["Our DFT code, r²SCAN+rVV10 single point with density of states (62 atoms, 60 k-points, 400-point k-mesh for the density of states): 3.4 min on 16 vCPUs (Intel Xeon)."]}}